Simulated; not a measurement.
{"formula": "NbO2", "space_group": "I4_1/a", "property": "shifts of the vibrations at Γ with pressure", "method": {"name": "harmonic modes at Γ, from force constants by perturbation theory in r²SCAN, in cells with 2% less and more volume, with the shape and atoms relaxed", "program": "The DFT code, with our own scripts for the modes and their slopes", "known_error": "In our tests on 14 insulators without moments, half of 62 measured slopes, all under 10 cm⁻¹ per GPa, were met within 0.4, and nine in ten within 1.1."}, "notes": ["A Grüneisen parameter is −d ln ν/d ln V, and a slope is that times the frequency over the bulk modulus, both at zero pressure and 0 K.", "In our tests, two codes' Grüneisen parameters differed by up to 0.15 for lines above 170 cm⁻¹, and mostly by up to 0.4 for those from 90 to 150, and none under 90 was compared. For a line near 90 cm⁻¹ that pressure softens fast, they were −5.9 and −4.4.", "Polar modes are taken at their transverse frequencies."], "values": {"highest_mode_slope_cm-1_per_GPa": 4.2, "highest_mode_gruneisen_parameter": 1.28, "least_gruneisen_parameter_of_modes_from_50_cm-1": -7.3, "modes": [{"frequency_cm-1": 72, "symmetry": "Ag", "allowed_in": "Raman", "gruneisen_parameter": -2.8, "slope_cm-1_per_GPa": -0.9, "kinetic_energy_and_motion": "Nb 88%"}, {"frequency_cm-1": 124, "symmetry": "Bg", "allowed_in": "Raman", "gruneisen_parameter": -7.3, "slope_cm-1_per_GPa": -3.8, "kinetic_energy_and_motion": "O 90%"}, {"frequency_cm-1": 414, "symmetry": "Ag", "allowed_in": "Raman", "gruneisen_parameter": 0.34, "slope_cm-1_per_GPa": 0.6, "kinetic_energy_and_motion": "O 98%"}, {"frequency_cm-1": 429, "symmetry": "Ag", "allowed_in": "Raman", "gruneisen_parameter": 1.65, "slope_cm-1_per_GPa": 3.0, "kinetic_energy_and_motion": "O 86%"}, {"frequency_cm-1": 461, "symmetry": "Ag", "allowed_in": "Raman", "gruneisen_parameter": 1.34, "slope_cm-1_per_GPa": 2.6, "kinetic_energy_and_motion": "O 86%; stretches Nb–O"}, {"frequency_cm-1": 555, "symmetry": "Ag", "allowed_in": "Raman", "gruneisen_parameter": 2.24, "slope_cm-1_per_GPa": 5.2, "kinetic_energy_and_motion": "O 93%; stretches Nb–O"}, {"frequency_cm-1": 587, "symmetry": "Ag", "allowed_in": "Raman", "gruneisen_parameter": 1.95, "slope_cm-1_per_GPa": 4.8, "kinetic_energy_and_motion": "O 88%; stretches Nb–O"}, {"frequency_cm-1": 635, "symmetry": "Ag", "allowed_in": "Raman", "gruneisen_parameter": 1.89, "slope_cm-1_per_GPa": 5.0, "kinetic_energy_and_motion": "O 97%; stretches Nb–O"}, {"frequency_cm-1": 706, "symmetry": "Ag", "allowed_in": "Raman", "gruneisen_parameter": 1.65, "slope_cm-1_per_GPa": 4.9, "kinetic_energy_and_motion": "O 93%; stretches Nb–O"}, {"frequency_cm-1": 777, "symmetry": "Bg", "allowed_in": "Raman", "gruneisen_parameter": 1.28, "slope_cm-1_per_GPa": 4.2, "kinetic_energy_and_motion": "O 99%; stretches Nb–O"}], "other_modes_as_cm-1_and_gruneisen_parameter": [[73, -2.6], [95, -1.8], [98, -0.7], [99, -0.5], [100, -0.3], [109, -3.8], [117, -2.4], [121, -1.6], [127, -1.2], [146, -2.9], [148, -3.0], [150, -2.9], [167, -1.5], [171, -1.08], [173, 1.18], [175, -0.66], [176, 1.1], [178, 0.91], [197, -1.52], [205, -0.44], [210, -0.53], [211, -0.48], [218, 0.85], [219, 0.99]], "bulk_modulus_GPa": 237, "percent_change_of_axes_for_1_percent_of_volume": {"a": 0.36, "c": 0.28}}, "measured": ["Measured: bulk modulus 235 GPa.", "Measured: bulk modulus 230 GPa (distorted rutile (alpha), powder, equation of state from x-ray diffraction)."], "structure": {"origin_choice": 2, "cell": {"a": 13.728, "c": 5.99}, "sites": [["Nb", "16f", 0.1139, 0.1244, 0.4736], ["Nb", "16f", 0.1251, 0.3845, 0.2206], ["O", "16f", 0.0127, 0.3742, 0.9897], ["O", "16f", 0.0259, 0.3757, 0.5032], ["O", "16f", 0.1251, 0.0129, 0.2572], ["O", "16f", 0.125, 0.0238, 0.7486]], "relaxed_in": "r²SCAN", "starting_structure": "a measured one from the Crystallography Open Database"}, "ground_state": {"method": "r²SCAN", "program": "dft", "energy_above_hull_meV_per_atom": 0, "magnetic_order": "none"}, "notes_on_the_results": {"notes": ["72 more frequencies, from 219 to 773 cm⁻¹, aren't listed.", "A separate calculation of its harmonic spectrum, by frozen waves, found no imaginary mode at its own wavevectors.", "The remaining notes are on the crystal's structure and ground state.", "At its size, the gap in r²SCAN is typically 20 to 40% too narrow, by our tests, and can be under half the real one."]}, "run_times": {"this_property": ["r²SCAN relaxation in a fixed cell, 5 runs (48 atoms, 81 k-points): from 73 s (2 steps) to 2.7 min (6 steps) on 16 vCPUs, summing to 8.8 min.", "r²SCAN DFPT Γ-point phonons with their ground state, 3 runs (48 atoms, 81 k-points): 1.7 to 3.1 h each on 16 vCPUs, summing to 7.7 h.", "Together these used 125 vCPU-hours."]}}